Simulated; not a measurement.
{"formula": "Eu2CdP2", "space_group": "Cmc2_1", "property": "magnetic ground state among collinear orders", "method": {"name": "r²SCAN+rVV10", "program": "dft", "known_error": "On compounds whose moments are Eu's in our tests, it told rightly whether a magnet has a net moment or is an antiferromagnet in 40 of 65, gave a net moment to 25 of the 51 antiferromagnets, and gave moments to all 6 that have no magnetic order. Its competing phases and elements may have used any of our builds. Put on one zero, their energies agreed within 0.13 meV per atom in nine of ten, but about one magnetic run in fifty ended in another state."}, "notes": ["The moments are spins alone, and a site's is that within a sphere whose radius is about 0.4 of its atom's shortest bond.", "A label such as Eu1 counts that element's sites, in the structure's order.", "The polarisation is averaged over about 0.1 eV.", "r²SCAN can make the volume of a compound of divalent Eu 5% too small."], "caution": "Some of these results are doubtful; see the notes after them.", "structure": {"cell": {"a": 4.253, "b": 16.189, "c": 7.206}, "sites": [["Eu", "4a", 0, 0.037, 0], ["Eu", "4a", 0, 0.2012, 0.3428], ["Cd", "4a", 0, 0.4011, 0.158], ["P", "4a", 0, 0.1787, 0.7553], ["P", "4a", 0, 0.4384, 0.7945]], "relaxed_in": "r²SCAN+rVV10", "starting_structure": "a calculated one, made by putting other elements into a structure from the Materials Project or the Crystallography Open Database and relaxing it with the learned potential PET-OMat"}, "values": {"magnetic_order": "ferromagnetic", "kind_of_order_is_decided_in_this_method": true, "net_moment_μB_per_formula_unit": 14.0, "magnetisation_T": 1.32, "site_moments_μB": {"Eu1": 6.77, "Eu2": 6.81, "P1": -0.05, "P2": -0.08}, "spin_polarisation_at_fermi_level_percent": 100, "whole_band_gap_of_the_insulating_spin_eV": 1.55, "list_of_orders": [{"order": "parallel spins", "energy_meV_per_magnetic_atom": 0}, {"order": "spins opposed in none of the Eu1–Eu2 pairs at 3.63 Å, none of the Eu1–Eu1 pairs at 3.80 Å, none at 4.25 Å and all of the Eu2–Eu2 pairs at 4.47 Å", "energy_meV_per_magnetic_atom": 12.7}, {"order": "spins opposed in none of the Eu1–Eu2 pairs at 3.63 Å, all of the Eu1–Eu1 pairs at 3.80 Å, none at 4.25 Å and none of the Eu2–Eu2 pairs at 4.47 Å", "energy_meV_per_magnetic_atom": 17.0}, {"order": "spins opposed in all of the Eu1–Eu2 pairs at 3.63 Å, none of the Eu1–Eu1 pairs at 3.80 Å, none at 4.25 Å and all of the Eu2–Eu2 pairs at 4.47 Å", "energy_meV_per_magnetic_atom": 22}]}, "ground_state": {"method": "r²SCAN+rVV10", "program": "dft", "energy_above_hull_meV_per_atom": 0}, "notes_on_the_results": {"notes": ["By their coarse meshes of k-points, the list's energies can be several meV off.", "This is the lowest state found from 14 collinear starts. The list's distances and energies, per Eu, are from rougher runs with fewer k-points, on the structure relaxed from parallel spins. With the full k-points, and relaxed only where that promised a gain, the best other state lies 12.3 meV per Eu higher. The list leaves out further states, from +19.4 up.", "It is a half-metal, with its gap in the minority spin. r²SCAN puts europium's filled 4f states too high, which often closes a gap, and then makes its magnetic order and spin polarisation unreliable. In that functional the crystal's electrons nearly fill whole bands, so the real one may well be a semiconductor.", "r²SCAN+rVV10 can choose the wrong magnetic order in a metal."]}}